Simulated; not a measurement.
{"formula": "CaSnO3", "space_group": "R-3", "property": "point defect", "of": {"defect": "La on Ca's site"}, "method": {"name": "HSE06 supercell at one k-point, with the atoms held where r²SCAN left them after a search in PBEsol, and corrected for its size", "program": "VASP 6.6.1, with our DFT code for the band gap and the permittivities, and pydefect 0.10.1 for the correction", "known_error": "Twenty donors' levels were 0.13 eV from measured ones on average, but the eight deeper than 0.1 eV were 0.3 off and the worst 1.2."}, "notes": ["Charges from +1 to −1 were calculated, in a supercell of 60 atoms whose images lie 9.8 Å apart. There, at one mean-value k-point, away from Γ, VASP relaxed nine defect structures with PBEsol, and then, with r²SCAN, the best at each charge that the defect held. A relaxation stops, often at its first step in the second functional, once it is predicted to gain under 4 meV more in the first or 8 meV in the second, and that gain is counted. One that runs out of steps may have up to 50 meV left. The size correction (after Kumagai and Oba) uses a static permittivity of 10.1.", "VASP then ran HSE06 on four of the defect's structures and on the perfect cell, with the atoms held. Those are the states that were stable in r²SCAN or might become so, and the hybrid hasn't tested any other charge. The valence-band top is the perfect cell's highest level, moved by r²SCAN's step from its k-point to the true top, and the gap of 4.8 eV is HSE06's by our DFT code. These values leave out spin–orbit coupling, which hardly changes the ground state's gap.", "Only the nearest neighbours are listed, so longer bonds may be left out.", "The remaining notes are on the crystal's structure and ground state.", "A real form can lie above another if it is made at high pressure or temperature. DFT can also misrank two forms, as r²SCAN puts rutile above anatase, and hcp Co above bcc.", "The gap in r²SCAN is typically 20 to 30% too narrow, by our tests."], "caution": "Some of these results are doubtful; see the notes after them.", "values": {"host_band_gap_eV": 4.79, "stable_charges": [1, 0], "transition_levels": [{"charges": "+1/0", "above_valence_band_eV": 4.74, "below_conduction_band_eV": 0.05, "kind": "shallow donor"}]}, "structure": {"cell": {"a": 5.502, "c": 15.3}, "sites": [["Ca", "6c", 0, 0, 0.1376], ["Sn", "6c", 0, 0, 0.3456], ["O", "18f", 0.0195, 0.3885, 0.924]], "relaxed_in": "r²SCAN", "starting_structure": "a measured one from the Crystallography Open Database"}, "ground_state": {"method": "r²SCAN", "program": "our DFT code", "energy_above_hull_meV_per_atom": 13, "magnetic_order": "none"}, "notes_on_the_results": {"notes": ["As the Fermi level rises through the gap, the defect's charge goes from +1 to 0. (+1/0) is shallow: no deeper state of its electron was found, and a hydrogen-like model with a calculated band mass of 0.39 free-electron masses binds it by roughly 0.052 eV. No negative state was found to be stable in the gap (though the crossing (+1/−1) lies only 0.22 eV inside the conduction band).", "Counting from the valence-band top, the study from r²SCAN's energies, in the same gap, has (+1/0) shallow, about 0.052 eV from the conduction-band bottom by a hydrogen-like model.", "At a charge of +1, it has 6 O at 2.32 to 2.52 Å, where Ca had 6 O at 2.29 to 2.46 Å.", "Where La has a partly filled d or f shell, its levels are less sure, since its structures and spins are r²SCAN's, and a hybrid too can misplace such a shell. At a charge of −1 the extra electrons spread widely from each of the search's usual starting structures that settled in PBEsol, whose conduction band lies too low. So four distorted starting structures were relaxed again at a k-point where that band lies 0.62 eV higher. The lowest structure that kept those electrons localised was relaxed in r²SCAN at the usual k-point, and kept them there too.", "These further numbers aren't settled. Another state at a charge of 0 isn't counted, since some of the charge is in a band. If it is counted, then by HSE06's own states, at +1, 0 and −1, (+1/0) lies 0.40 eV inside the conduction band. The energy of so spread an electron depends on the cell. At its one k-point, the perfect crystal's lowest empty level lies 0.73 eV above the conduction-band bottom, and the electron gains up to 0.16 eV by exchange with itself.", "A shallow level's depth isn't the hybrid's own, since the model takes its mass and permittivity from the study in r²SCAN. HSE06 often makes so wide a gap too narrow, by a few tenths of an eV or, in the widest, by over 2 eV, so levels may lie further from one edge or both than is given, and one just inside the true gap may be missed.", "The remaining notes are on the crystal's structure and ground state.", "The crystal lies 13 meV per atom above another structure of this formula, a measured one (COD 9015404) in space group Pnma."]}, "run_times": {"this_property": ["Our DFT code, HSE06 single point with band energies (10 atoms, 50 k-points, bands at 2 k-points): 24 s on 16 vCPUs (AMD EPYC).", "Our DFT code, r²SCAN single point with band energies (10 atoms, 196 k-points, bands at 4 k-points): 8 s on 4 vCPUs (AMD EPYC).", "Our DFT code, r²SCAN DFPT Γ-point phonons, permittivity and Born charges with their ground state (10 atoms, 4×4×4 k-mesh, further k-points of its own for the field's response): 13 s on 16 vCPUs (AMD EPYC).", "pydefect, finite-size charge corrections, 17 runs: 1 to 3 s each on 4 vCPUs (AMD EPYC), summing to 35 s.", "Its runs, timed or not, include those on the perfect crystal, and the semilocal search for the defect's structures."]}}